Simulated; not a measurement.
{"formula": "PbZrO4", "space_group": "I4_1/a", "property": "phonon spectrum", "method": {"name": "harmonic phonons by finite displacements in r²SCAN", "program": "Our DFT code for the forces and phonopy 4.13 for the interpolation, with our own scripts for the force constants and sums", "known_error": "In our tests of r²SCAN, 11 of 136 crystals with a measured structure had an imaginary mode, and in 7 crystals whose lowest mode was at 20i to 73i cm⁻¹, VASP's lay within 9 cm⁻¹ of it."}, "notes": ["The force constants are from frozen waves at 10 distinct wavevectors, on a superlattice that is at least 14 Å across.", "The LO–TO splitting is from Born charges and ε∞ found by perturbation theory in our DFT code with r²SCAN.", "The zone's boundary is listed only where a wave doubles the cell.", "The dispersion's lines are in the reciprocal axes of the conventional cell, and run from Γ up to the wave that doubles the primitive cell. At ζ = 0 the longitudinal modes have their shift for that direction.", "A negative frequency is an imaginary one.", "Wavevectors q are in the reciprocal axes of the conventional cell.", "The vibrations are calculated without spin–orbit coupling, which can shift them with such heavy atoms.", "The remaining notes are on the crystal's structure and ground state.", "The gap in r²SCAN is typically 20 to 30% too narrow, by our tests."], "caution": "Some of these results are doubtful; see the notes after them.", "values": {"has_imaginary_modes": true, "most_imaginary_frequency_cm-1": -47, "most_imaginary_at": "q = (0, 0, 1)", "highest_frequency_cm-1": 683, "optical_frequencies_at_gamma_cm-1": [14, 47, 47, 74, 111, 111, 182, 210, 211, 211, 216, 216, 234, 239, 267, 294, 310, 310, 354, 394, 394, 434, 434, 511, 518, 518, 570, 570, 608, 639, 653, 659, 659], "frequencies_at_zone_boundary_cm-1": {"q = (0, 0, 1)": [-47, -47, 41, 41, 70, 70, 108, 108, 171, 171, 178, 178, 200, 200, 219, 219, 241, 241, 318, 318, 373, 373, 434, 434, 451, 451, 526, 526, 559, 559, 585, 585, 657, 657, 659, 659], "q = (1/2, 0, 1/2)": [-26, 40, 93, 103, 115, 125, 136, 139, 173, 177, 187, 192, 198, 217, 229, 244, 249, 286, 289, 311, 340, 363, 374, 421, 464, 471, 490, 506, 540, 569, 588, 629, 630, 656, 662, 682], "q = (1/2, 1/2, 0)": [81, 81, 83, 83, 94, 94, 136, 136, 194, 194, 216, 216, 225, 225, 235, 235, 279, 279, 315, 315, 356, 356, 414, 414, 459, 459, 501, 501, 562, 562, 569, 569, 643, 643, 673, 673]}, "dispersion_cm-1": {"(ζ, 0, 0)": {"ζ = 0": [0, 0, 0, 14, 47, 73, 111, 111, 148, 182, 210, 211, 211, 216, 234, 239, 247, 267, 294, 310, 310, 354, 394, 434, 434, 453, 511, 518, 570, 570, 608, 639, 653, 657, 659, 659], "ζ = 1/2": [-22, 29, 70, 102, 110, 133, 137, 147, 166, 170, 186, 207, 208, 211, 216, 234, 254, 276, 291, 313, 326, 369, 414, 421, 443, 470, 486, 512, 537, 571, 597, 609, 641, 656, 662, 682], "ζ = 1": [-47, -47, 41, 41, 70, 70, 108, 108, 171, 171, 178, 178, 200, 200, 219, 219, 241, 241, 318, 318, 373, 373, 434, 434, 451, 451, 526, 526, 559, 559, 585, 585, 657, 657, 659, 659]}, "(ζ, ζ, 0)": {"ζ = 0": [0, 0, 0, 14, 47, 73, 111, 111, 148, 182, 210, 211, 211, 216, 234, 239, 247, 267, 294, 310, 310, 354, 394, 434, 434, 453, 511, 518, 570, 570, 608, 639, 653, 657, 659, 659], "ζ = 1/4": [49, 52, 57, 78, 102, 118, 119, 142, 151, 196, 196, 202, 213, 222, 236, 241, 257, 278, 299, 306, 321, 365, 403, 422, 442, 457, 497, 527, 543, 570, 598, 613, 635, 651, 665, 677], "ζ = 1/2": [81, 81, 83, 83, 94, 94, 136, 136, 194, 194, 216, 216, 225, 225, 235, 235, 279, 279, 315, 315, 356, 356, 414, 414, 459, 459, 501, 501, 562, 562, 569, 569, 643, 643, 673, 673]}, "(0, 0, ζ)": {"ζ = 0": [0, 0, 0, 47, 47, 64, 73, 111, 111, 182, 210, 211, 211, 216, 216, 239, 265, 267, 294, 310, 310, 394, 394, 434, 434, 511, 518, 518, 558, 570, 588, 608, 639, 653, 659, 659], "ζ = 1/2": [10, 10, 32, 32, 58, 74, 102, 110, 110, 187, 187, 195, 215, 215, 216, 226, 254, 255, 312, 312, 347, 381, 381, 445, 445, 492, 522, 522, 556, 569, 587, 591, 650, 656, 659, 659], "ζ = 1": [-47, -47, 41, 41, 70, 70, 108, 108, 171, 171, 178, 178, 200, 200, 219, 219, 241, 241, 318, 318, 373, 373, 434, 434, 451, 451, 526, 526, 559, 559, 585, 585, 657, 657, 659, 659]}}, "density_of_states": {"bin_width_cm-1": 40, "percent_of_modes": [2, 5, 10, 6, 7, 13, 6, 6, 3, 5, 3, 5, 5, 4, 6, 4, 9, 1], "percent_imaginary": 0.6}, "mean_frequency_cm-1": null, "zero_point_energy_meV_per_atom": null, "vibrational_entropy_J_per_K_mol_atoms": null, "isochoric_heat_capacity_J_per_K_mol_atoms": null}, "structure": {"origin_choice": 2, "cell": {"a": 5.209, "c": 10.763}, "sites": [["Pb", "4a", 0, 0.25, 0.125], ["Zr", "4b", 0, 0.25, 0.625], ["O", "16f", 0.2166, 0.0267, 0.7816]], "relaxed_in": "r²SCAN", "starting_structure": "a calculated one from the Open Quantum Materials Database"}, "ground_state": {"method": "r²SCAN", "program": "our DFT code", "energy_above_hull_meV_per_atom": 47, "magnetic_order": "none"}, "notes_on_the_results": {"notes": ["There are imaginary modes at 3 of the 10 wavevectors that were calculated. The lowest calculated mode is 47i cm⁻¹ at the zone-boundary point q = (0, 0, 1). It has 86% of its kinetic energy on O and 10% on Pb, and moves the atoms mostly perpendicular to c. O moves furthest. So the crystal would distort at 0 K, unless zero-point motion prevents it. Heat can make such a structure stable, which harmonic phonons can't show.", "The optical frequencies at Γ are without the shift of the longitudinal modes, which takes none above the highest.", "The sums over the modes don't count as values, since they need every mode to be real. With every imaginary mode, which is 0.6% of all, taken as a real one of the same size, the sums over the zone give a mean frequency of 330 cm⁻¹, a zero-point energy of 61.4 meV per atom, and at 298 K an entropy of 22.5 and a heat capacity of 19.6 J/(K·mol of atoms)."]}, "run_times": {"this_property": ["Our DFT code, r²SCAN single point (12 atoms, 256 k-points): 12 s on 4 vCPUs (AMD EPYC).", "Our DFT code, r²SCAN single point, 97 runs: from 8 s (12 atoms, 256 k-points) to 57 s (48 atoms, 64 k-points) on 16 vCPUs, summing to 48 min.", "Our DFT code, r²SCAN DFPT permittivity and Born charges with their ground state (12 atoms, 5×5×5 k-mesh, further k-points of its own for the field's response): 32 s on 4 vCPUs (Intel Xeon 6975P-C).", "phonopy, phonon spectrum and thermal properties from given force constants (12 atoms): 20 s on 4 vCPUs (Intel Xeon).", "phonopy, phonon density of states from given force constants (12 atoms): 10 s on 4 vCPUs (Intel Xeon).", "phonopy, phonon dispersion from given force constants (12 atoms): 2 s on 4 vCPUs (Intel Xeon).", "Together these used 13 vCPU-hours."]}}